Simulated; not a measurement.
{"property": "core-level binding energies and their shifts (XPS)", "surface": "amorphous InGaZnO₄ with 6.9 OH per nm²", "species": "Ti(NMe2)4 (tetrakis(dimethylamido)titanium), adsorbed whole. Its Ti is bonded to 1 O of the surface; 1 of its N is bonded to 1 Ga of the surface. It accepts 1 hydrogen bond.", "structure_from": "r²SCAN+rVV10 in our DFT code relaxed it, after a search with a learned potential. It's the lowest structure found in which the adsorbate stays whole, and its reactions, which may lead lower, weren't searched for. In that functional it lies at -2.31 eV from the clean slab and the free adsorbate.", "series": ["Core levels after adsorption of compounds of Ti on amorphous InGaZnO₄ with 6.9 OH per nm², changing the ligands", "Core levels after adsorption of the compounds M(NMe2)4 on amorphous InGaZnO₄ with 6.9 OH per nm², changing the central atom M"], "slab": "The slab was cut from a glass that the learned potential PET-MAD-S 1.6 quenched from the melt, and that r²SCAN+rVV10 relaxed to zero stress. Its lower part is held, and carries three split water molecules. That potential placed the water, and annealed the slab, and r²SCAN+rVV10 then chose among several forms. Here its cell has 55 O, 12 Zn, 12 In, 12 Ga, 38 H, Ti, 8 C and 4 N in all, on 1.16 nm², which makes 0.86 of the added species per nm². This is one patch of 1.2 nm² of one glass, whose sites differ from each other and from other patches'. The clean face is metastable, as a rearranged form of a slab of 105 atoms lies about 0.4 eV lower in r²SCAN+rVV10.", "definition": "A binding energy is the energy that takes one electron out of that atom's core shell, with the other electrons relaxed and the nuclei held, as in the main line of an X-ray photoelectron spectrum (XPS). It counts from the clean face's vacuum level, with the substrate's own lines held where they are on the clean face, as spectra are aligned in practice. A measured spectrum counts from the sample's Fermi level, and so lies several eV lower, so it's the distances between the lines here, the substrate's included, that compare with one. A shift is this line less the other, so that a positive one is a higher binding energy. Its initial-state part is the change in the depth of the shell's Kohn–Sham level without a hole, and its final-state part is the rest, which is negative where the hole is better screened. Satellites, multiplets and vibrations are left out.", "method": "Plane-wave PAW DFT in VASP 6.6.1, in r²SCAN, HSE06 and PBEsol, all on that one structure, with a cutoff of 450 eV, real-space projectors, Gaussian smearing of 0.05 eV, the Γ point, and the Coulomb kernel cut off across the vacuum. The PAW files are O, Zn, In_d, Ga_d, H, Ti_sv, C and N_GW. Each energy is the difference of two self-consistent total energies, with and without the hole (ΔSCF). The hole is spherical and has no spin, and the rest of the core is frozen. The runs have no spin. The electron leaves the slab. Our own classical correction turns the thin slab, with a hole in every cell, into a thick solid with one hole. It treats the hole as a charge in a layered dielectric (after Komsa and Pasquarello, Phys. Rev. Lett. 110, 095505, 2013), whose permittivity is the slab's own answer to a field in r²SCAN. With a hole the bands' fillings are held, with few or no empty bands, so VASP's warnings of too few bands and of their order are expected. The energy is minimised until a step gains under 3 meV, or for at most 16 steps (twice, if those still gain over 30), in PBEsol from the ground state's orbitals, and then in each other functional from the last one's. That aims at the state which grows out of the ground state, though where the hole pulls an empty level down, electrons can drift into it. Charges are Bader's, from critic2, and count the hole's own. They're only a rough guide to a shift, since a hole makes its atom's basin swell, and the border between two atoms of one element moves easily. So a species' gain of Bader electrons overstates what the hole draws from the slab, most of all where its atom is bonded to the surface. A bond here is a distance within about 0.4 Å of the sum of two covalent radii.", "scale": "The calculation gives only differences, so each functional is made to match one measured line of each element, which no shift depends on: Ti 2p3/2 at 453.8 eV from the Fermi level in titanium (as given by the X-Ray Data Booklet), with HSE06 made to match r²SCAN on TiCl4 gas instead; N 1s at 405.52 eV in NH3 gas (as given by Jana and Herbert, 2023); C 1s at 290.84 eV in CH4 gas (as given by Wang and Chong, 2025); O 1s at 539.9 eV in H2O gas (as given by Ozaki et al., 2016); Ga 2p3/2 at 1116.4 eV from the Fermi level in gallium (as given by the X-Ray Data Booklet), with HSE06 made to match r²SCAN on GaMe3 gas instead; In 3d5/2 at 443.9 eV from the Fermi level in indium (as given by the X-Ray Data Booklet), with HSE06 made to match r²SCAN on InMe3 gas instead; Zn 2p3/2 at 1021.8 eV from the Fermi level in zinc (as given by the X-Ray Data Booklet), with HSE06 made to match r²SCAN on ZnMe2 gas instead. ", "known_errors": "Our lab check was on OH, water and small molecules on oxides, half of them on TiO₂. r²SCAN missed 14 measured shifts between two lines of one element in one sample by 0.30 eV on average, or 11% of their mean size (HSE06 by 0.31 eV and PBEsol by 0.29 eV), and by 1.1 at most, and had the right sign in 14 of the 14 of 0.2 eV or more. It missed 4 distances between lines of unlike elements by 0.34 eV on average, or 0.16% (HSE06 by 0.26 eV and PBEsol by 0.53 eV), and by 0.5 at most. That met our own marks. It had no case like this one, with such a species on this sort of substrate, so these values' errors may be larger. A transition metal's own line in a compound is less sure: r²SCAN missed 6 measured shifts of Ti, Cr, Fe and Co between gases by 0.45 eV on average, or 18% (HSE06 by 0.30 eV). The scale of Ti, Ga, In and Zn is set in a metallic crystal, and carries over to other materials less well. On such scales r²SCAN's binding energies of gases were off from measurements by -0.1 to +0.1 eV for Sn, -1.2 to -0.3 eV for Ti, -1.1 to -0.3 eV for Cr, +0.3 to +0.4 eV for Fe and +0.2 to +0.9 eV for Co (at most 0.3%), and no other element was tested. A distance between such a line and another element's has that error too, and shifts between like compounds should be surer. On the molecules by which we chose the PAW files, r²SCAN's shifts differed on average from those of all-electron PySCF, whose whole core relaxes, by 0.09 eV for Ti (3%; 3 molecules; 0.10 eV in the final-state part alone), 0.04 eV for N (1%; 8 molecules; 0.02 eV in the final-state part alone), 0.05 eV for C (1%; 10 molecules; 0.03 eV in the final-state part alone), 0.03 eV for O (2%; 8 molecules; 0.05 eV in the final-state part alone), 0.04 eV for Ga (2%; 4 molecules; 0.29 eV in the final-state part alone), 0.04 eV for In (2%; 3 molecules; 0.08 eV in the final-state part alone) and 0.14 eV for Zn (6%; 3 molecules; 0.29 eV in the final-state part alone). In tests on a few insulators and semiconductors, a line moved by 0.03 eV on average and 0.16 at most with the holes twice as far apart, at the same coverage (21 holes, in PBEsol); by 0.03 eV on average and 0.10 at most with a thicker slab (9 holes, in PBEsol); by 0.01 eV on average and 0.08 at most with a finer k-mesh (15 holes, in PBEsol); by 0.03 eV on average and 0.13 at most with a cutoff of 600 eV and exact projectors (9 holes, in r²SCAN). Between our thin slabs of one compound, the distance of the substrate's own lines from each other varies by up to about 0.4 eV (0.7 in SrTiO₃). No shift of a surface species from a free molecule was checked against measurements, and such a one also has the error of the face's vacuum level. The lines are for this coverage, and include the field of the species in the other cells. In three PBEsol tests outside metals, a quarter of the coverage moved a line by 0.14 to 0.37 eV, or 14 to 27% of the species' change to the vacuum level. A line also depends on its structure: bonds 0.02 Å shorter moved one molecule's Hf 4f by 0.22 eV.", "substrate": {"about": "Its own lines are of a hole on one atom near the clean slab's middle, which is only 5 Å under its outermost atoms, moved by their initial-state shifts to the mean of that element's atoms there.", "binding_energy_eV": {"In 3d5/2": {"r²SCAN": 448.97, "HSE06": 449.05, "PBEsol": 448.82}, "Ga 2p3/2": {"r²SCAN": 1121.72, "HSE06": 1121.84, "PBEsol": 1121.49}, "Zn 2p3/2": {"r²SCAN": 1025.85, "HSE06": 1025.97, "PBEsol": 1025.75}, "O 1s": {"r²SCAN": 534.55, "HSE06": 534.54, "PBEsol": 534.64}}, "standard_deviation_of_those_atoms'_levels_in_r²SCAN_eV": {"In": 0.35, "Ga": 0.36, "Zn": 0.21, "O": 0.43}, "electronic_permittivity_in_the_slab's_middle_in_r²SCAN": 4.0, "change_of_the_vacuum_level_from_the_clean_face's_in_r²SCAN_eV": -0.49}, "lines": [{"line": "Ti 2p3/2", "atom": "Ti1", "which_is": "Ti in Ti(NMe2)4, bonded to 4 N, and to O of the surface", "atoms_like_it_with_itself": 1, "bond_lengths_ang": {"N": [1.89, 1.95, 1.97, 2.17], "surface O": [2.07]}, "height_over_the_clean_face's_outermost_heavy_atom_ang": 1.0, "binding_energy_eV": {"r²SCAN": 460.72, "HSE06": 460.76, "PBEsol": 460.37}, "shifts": [{"from": "free Ti(NMe2)4's Ti bonded to 4 N", "eV": {"r²SCAN": 0.15, "HSE06": 0.19, "PBEsol": 0.06}, "initial-state_part_in_r²SCAN_eV": 1.16, "final-state_part_in_r²SCAN_eV": -1.01}], "in_r²SCAN": {"bader_charge_without_and_with_the_hole_e": [2.09, 1.8], "species'_gain_of_bader_electrons_with_the_hole": 0.2, "correction_for_the_hole's_images_already_included_eV": 3.16}}, {"line": "N 1s", "atom": "N2", "which_is": "N in Ti(NMe2)4, bonded to 2 C and Ti, and to Ga of the surface", "atoms_like_it_with_itself": 1, "bond_lengths_ang": {"C": [1.46, 1.47], "Ti": [2.17], "surface Ga": [1.99]}, "height_over_the_clean_face's_outermost_heavy_atom_ang": 1.1, "binding_energy_eV": {"r²SCAN": 403.25, "HSE06": 403.37, "PBEsol": 403.36}, "shifts": [{"from": "free Ti(NMe2)4's N bonded to 2 C and Ti", "eV": {"r²SCAN": 0.42, "HSE06": 0.48, "PBEsol": 0.36}, "initial-state_part_in_r²SCAN_eV": 1.25, "final-state_part_in_r²SCAN_eV": -0.83}], "in_r²SCAN": {"bader_charge_without_and_with_the_hole_e": [-1.25, -1.2], "species'_gain_of_bader_electrons_with_the_hole": 0.23, "correction_for_the_hole's_images_already_included_eV": 3.11}}, {"line": "C 1s", "atom": "C3", "which_is": "C in Ti(NMe2)4, bonded to 3 H and N", "atoms_like_it_with_itself": 8, "bond_lengths_ang": {"H": [1.09, 1.1, 1.1], "N": [1.45]}, "height_over_the_clean_face's_outermost_heavy_atom_ang": 3.7, "binding_energy_eV": {"r²SCAN": 290.45, "HSE06": 290.49, "PBEsol": 290.39}, "shifts": [{"from": "free Ti(NMe2)4's C bonded to 3 H and N (the mean of 8 such atoms, at 290.83 eV in r²SCAN, which lie from 290.77 to 290.88)", "eV": {"r²SCAN": -0.38, "HSE06": -0.37, "PBEsol": -0.41}, "initial-state_part_in_r²SCAN_eV": 0.46, "final-state_part_in_r²SCAN_eV": -0.84}], "in_r²SCAN": {"bader_charge_without_and_with_the_hole_e": [0.37, -0.77], "species'_gain_of_bader_electrons_with_the_hole": 0.14, "range_of_the_like_atoms'_initial-state_shifts_from_this_one_eV": [-0.36, 0.34], "correction_for_the_hole's_images_already_included_eV": 3.41}}, {"line": "N 1s", "atom": "N4", "which_is": "N in Ti(NMe2)4, bonded to 2 C and Ti", "atoms_like_it_with_itself": 3, "bond_lengths_ang": {"C": [1.46, 1.46], "Ti": [1.97]}, "hydrogen_bonds": ["accepted from O, 1.88 Å from the H"], "height_over_the_clean_face's_outermost_heavy_atom_ang": 0.7, "binding_energy_eV": {"r²SCAN": 402.48, "HSE06": 402.54, "PBEsol": 402.62}, "shifts": [{"from": "free Ti(NMe2)4's N bonded to 2 C and Ti", "eV": {"r²SCAN": -0.35, "HSE06": -0.36, "PBEsol": -0.38}, "initial-state_part_in_r²SCAN_eV": 0.68, "final-state_part_in_r²SCAN_eV": -1.03}], "in_r²SCAN": {"bader_charge_without_and_with_the_hole_e": [-1.25, -1.19], "species'_gain_of_bader_electrons_with_the_hole": 0.15, "range_of_the_like_atoms'_initial-state_shifts_from_this_one_eV": [-0.24, 0.15], "correction_for_the_hole's_images_already_included_eV": 3.11}}, {"line": "O 1s", "atom": "O5", "which_is": "surface O bonded to H and Ga, and to Ti of the species", "atoms_like_it_with_itself": 1, "bond_lengths_ang": {"H": [0.96], "Ga": [1.97], "species Ti": [2.07]}, "height_over_the_clean_face's_outermost_heavy_atom_ang": -0.9, "binding_energy_eV": {"r²SCAN": 536.12, "HSE06": 536.15, "PBEsol": 536.04}, "shifts": [{"from": "the substrate's own line", "eV": {"r²SCAN": 1.57, "HSE06": 1.61, "PBEsol": 1.39}, "initial-state_part_in_r²SCAN_eV": 0.54, "final-state_part_in_r²SCAN_eV": 1.03}], "in_r²SCAN": {"bader_charge_without_and_with_the_hole_e": [-1.32, -0.83], "correction_for_the_hole's_images_already_included_eV": 2.96}}, {"line": "Ga 2p3/2", "atom": "Ga6", "which_is": "surface Ga bonded to 4 O, and to N of the species", "atoms_like_it_with_itself": 1, "bond_lengths_ang": {"O": [1.86, 1.89, 1.97, 1.98], "species N": [1.99]}, "height_over_the_clean_face's_outermost_heavy_atom_ang": -0.8, "binding_energy_eV": {"r²SCAN": 1121.67, "HSE06": 1121.81, "PBEsol": 1121.46}, "shifts": [{"from": "the substrate's own line", "eV": {"r²SCAN": -0.05, "HSE06": -0.03, "PBEsol": -0.04}, "initial-state_part_in_r²SCAN_eV": -0.24, "final-state_part_in_r²SCAN_eV": 0.19}], "in_r²SCAN": {"bader_charge_without_and_with_the_hole_e": [1.89, 2.26], "correction_for_the_hole's_images_already_included_eV": 2.94}}], "agreement_of_the_functionals": {"shifts_whose_sign_they_agree_on": 4, "shifts_whose_sign_they_disagree_on": 0, "other_shifts_within_0.1_eV_of_zero_in_one_or_more": 2, "their_mean_span": "0.09 eV, or 19% of the shifts' mean size"}, "clean_face's_top_atoms'_binding_energies_in_r²SCAN_eV": ["O bonded to H, Ga and In, 2.7 Å deep: 535.99", "O bonded to H, Ga and In, 0.3 Å deep: 537.20", "Ga bonded to 4 O, 2.0 Å deep: 1121.90", "Ga bonded to 4 O, 2.5 Å deep: 1122.23", "O bonded to H and Ga, 0.0 Å deep: 536.09", "O bonded to H and Ga, 0.4 Å deep: 536.46", "O bonded to H and 2 Zn, 1.8 Å deep: 536.45", "O bonded to H, In and Zn, 0.5 Å deep: 535.83", "Ga bonded to 5 O, 1.8 Å deep: 1122.26"], "structure": {"about": "In Å, with z along the outward normal. The atoms with lines are numbered, and the rest of the species and the slab's nearest atoms follow.", "cell_ang": [[10.829, 0.0, 0.0], [0.318, 10.751, 0.0], [0.0, 0.0, 27.0]], "atoms": ["Ti1 0.00 0.00 0.00", "N2 1.81 1.19 0.09", "C3 -0.71 1.16 2.65", "N4 -1.92 0.34 -0.29", "O5 0.40 0.71 -1.91", "Ga6 2.25 1.39 -1.84", "C 1.51 2.55 0.56", "C 2.87 0.63 0.94", "H 2.38 3.21 0.44", "H 0.68 2.98 -0.01", "H 1.25 2.54 1.62", "H 3.02 -0.43 0.70", "H 2.58 0.69 1.99", "H 3.81 1.16 0.79", "N -0.13 0.04 1.94", "C 0.35 -0.94 2.88", "H 0.02 1.65 3.32", "H -1.09 1.92 1.95", "H -1.55 0.84 3.28", "H 0.82 -1.78 2.35", "H -0.47 -1.34 3.49", "H 1.09 -0.52 3.58", "C -2.44 1.45 -1.08", "C -2.90 0.00 0.74", "H -3.43 1.21 -1.48", "H -1.78 1.69 -1.91", "H -2.55 2.36 -0.47", "H -2.50 -0.74 1.43", "H -3.19 0.89 1.32", "H -3.81 -0.39 0.27", "C -0.67 -2.89 0.13", "N 0.31 -1.86 -0.15", "C 1.56 -2.43 -0.58", "H -1.59 -2.46 0.54", "H -0.95 -3.41 -0.80", "H -0.28 -3.63 0.84", "H 2.26 -1.65 -0.92", "H 2.06 -2.99 0.22", "H 1.40 -3.12 -1.42", "H -0.04 0.65 -2.76", "O 2.07 3.07 -2.62", "H -2.29 -1.01 -1.55", "O 2.93 0.03 -2.96", "O 4.18 1.77 -1.63", "H -0.64 5.40 -1.33", "H 8.11 3.98 -2.04", "O 5.48 -0.69 -1.38", "H 4.91 -0.71 -0.61", "H 2.83 -5.55 -0.49", "H 6.46 2.39 -3.31", "O -0.55 4.48 -1.60", "Zn 3.01 -4.62 -2.85", "O 0.41 -1.98 -3.57", "Ga 2.21 -1.53 -3.57", "O 1.51 5.84 -3.47", "O 5.95 1.69 -3.77", "O 7.55 3.82 -2.82", "O 3.52 -2.82 -3.16", "O -2.53 -1.68 -2.25", "Zn 4.02 3.54 -2.22", "Ga 4.83 0.46 -2.83", "O 3.51 -5.52 -1.17", "Ga 0.72 4.28 -2.89"]}, "run_times": ["the ground state of a slab in VASP, in PBEsol and then r²SCAN and then HSE06, with its answer to a field (142 atoms): 2,171 s on 16 vCPUs (AMD EPYC).", "a core hole of a slab in VASP, in PBEsol and then r²SCAN and then HSE06, 6 runs (142 atoms): 1,337 to 2,013 s each on 16 vCPUs (AMD EPYC, Intel Xeon)."]}